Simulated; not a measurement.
{"formula": "Mg2ZrIn4", "space_group": "I4/mmm", "property": "optical response and colour of a metal", "method": {"name": "r²SCAN", "program": "dft", "known_error": "In our tests on 21 metals, its reflectance near 633 nm missed the measured one by 4 percentage points in the median, but by 19 to 28 in copper, TiN and AuAl₂, and in an earlier test by 38 in VN."}, "notes": ["The spectrum is that of independent particles, without local fields or spin–orbit coupling. The free electrons' damping isn't calculated, but taken as 0.1 eV. The transitions between bands are smeared by 0.1 eV, and their lifetimes, which would smooth peaks and dips, are left out.", "A reflectance is a flat surface's at normal incidence, and the colour is that of its mirror reflection in daylight. They and ε are means over polarisations. The film is free-standing and has that mean ε, and the sunlight is AM1.5G. The sphere is far smaller than the wavelength, and a value for a range is a mean over photon energy.", "The lowest plasmon is taken as the first energy at which ε₁ rises through zero with an ε₂ under 2, or under 5 if that zero is sharp. The strongest peak of energy loss can lie far higher. Over 8 eV ε₁ often grazes zero, so the plasmon can be many eV wide, and another zero could have counted. Its energy hasn't been tested against measurement."], "values": {"unscreened_plasma_energy_of_free_electrons_eV": 4.98, "polarisation_of_plasmon_and_onset": "none, as they are those of the mean ε", "lowest_plasmon_eV": 12.25, "interband_onset_eV": null, "reflectance_percent": {"450 nm": 62, "550 nm": 61, "633 nm": 64, "650 nm": 63}, "permittivity_at_633_nm": {"ε1": -3.7, "ε2": 33}, "interband_ε2": {"0.5 eV": 16, "0.75 eV": 13, "1 eV": 21, "1.25 eV": 29, "1.5 eV": 31, "2 eV": 31, "3 eV": 15, "5 eV": 6.7}, "plasmonic_quality_−ε1/ε2_at_633_nm": 0.11, "colour_CIELAB": {"L*": 83, "a*": 1, "b*": 0, "C*": 1}, "sunlight_absorbed_by_an_opaque_piece_percent": 39, "daylight_through_a_10_nm_film_percent": 16, "width_of_hyperbolic_range_eV": 0.0, "absorption_of_a_small_sphere_in_water_um2_per_um3": {"400 to 700 nm": 12, "700 to 1350 nm": 4.1}, "mean_interband_ε2_from_800_to_2500_nm": 22}, "structure": {"cell": {"a": 6.344, "c": 8.372}, "sites": [["Mg", "4c", 0, 0.5, 0], ["Zr", "2a", 0, 0, 0], ["In", "8f", 0.25, 0.25, 0.25]], "relaxed_in": "r²SCAN", "starting_structure": "a calculated one from the Alexandria database"}, "ground_state": {"method": "r²SCAN", "program": "dft", "energy_above_hull_meV_per_atom": 0, "magnetic_order": "none"}, "notes_on_the_results": {"notes": ["The mean ε₁ first rises through zero at 0.87 eV, but with an ε₂ of 20 that is too damped to count as a plasmon. The lowest zero that is sharp, or has little loss, is the plasmon at 12.25 eV.", "Up to 8 eV, the mean ε₂ of the transitions between bands has local peaks of 33 at 1.8 eV and 10 at 4.3 eV. It is already over 1 at 0.3 eV, the lowest energy that is looked at, so no onset is given. A clear window, in which it stays under 1 just above the plasmon, is looked for only where the plasmon lies under 5 eV.", "At 633 nm, depending on the polarisation, it reflects 63% across c and 66% along c, a contrast of 3 points.", "The absorption of a small sphere of it in water has no strong, clear peak between 0.5 and 5 eV, but rises to 65 μm² per μm³ by 5 eV. The sphere's plasmon needs ε₁ near −3.5 and a small ε₂.", "From 1.60 eV to 1.95 eV, ε₁ is negative for one polarisation and positive for another, and that is the widest of several such stretches. But to count as hyperbolic it has to be larger in size than ε₂ in both, and no such range is 0.05 eV wide. Within that stretch it comes nearest at 1.78 eV, where ε is 6.4 + 34i across c and −6.1 + 33i along c."]}, "run_times": {"this_property": ["r²SCAN single point with independent-particle optics (7 atoms, 7×7×7 k-mesh, 98 bands, k·p interpolation between the k-points): 59 s on 4 vCPUs (AMD EPYC)."]}}